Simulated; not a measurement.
{"material": "amorphous C₈₃Si₁₇ at 2.499 g/cm³", "family": "covalent amorphous films", "design": {"base": "C", "second": "Si", "second_percent": 17, "third": null, "third_percent": 0, "fourth": null, "fourth_percent": 0, "packing": 83}, "nominal_atomic_percent": {"C": 83.0, "Si": 17.0}, "method": "One cell of this glass, which learned potentials quenched from the melt and DFT then relaxed. One cell's values scatter about the glass's. Springs hindered gas molecules from forming while it was hot, and where there is Si they also hinder any O from bonding to C or H. The density is an input. So fast a quench leaves far more dangling bonds than a real film has, and the composition may really crystallise or unmix. VASP then calculated the cells in r²SCAN+rVV10 at one k-point, without spin. A cell counts as relaxed if no force is over 0.15 eV/Å. A learned potential proposes how the ions follow a strain or a field, and directions in which it slides are pinned. That can leave one cell's modulus a fifth too high. The moduli are Voigt's averages, an upper bound. Neighbours are counted within 0.4 Å of the sum of their covalent radii but not across four-membered rings, and their means are over the atoms other than hydrogen. The mean bond length averages each kind of bond's median, and leaves out bonds to hydrogen. The formation energy is from the elements' crystals and molecules, whose runs had their own cutoff and k-meshes, with no correction. The electrons' responses are plain r²SCAN's. The spectrum is of independent electrons on a finer mesh, with the empty bands raised by HSE06's shift. The index is at 633 nm, from ε∞ in a finite field, with that spectrum's dispersion. A defect's absorption can pull a cell's index below √ε∞.", "check_against_measurements": {"summary": "Against measurements on deposited films, at their measured densities, this method's mean error, and its root-mean-square error in a change, were: Young's modulus 15% high and 31% (9 cases, and 4 with no value); index 31% high and 76% (10 cases, and 7 with no value); dielectric constant κ 4% low and 23% (13 cases, and 1 with no value). Over amorphous materials of all sorts, they were 1% high and 2% for 50 bond lengths, and 1% high and 13% for 53 coordination numbers. The index did no better than predicting no change. No formation energy or thermal conductivity was compared.", "properties": {"Young's modulus": {"bar": "missed, with an error in a change of 31%, against a bar of 22% and 143% for predicting no change", "least_change_taken_as_resolved": "37%"}, "dielectric constant κ": {"bar": "missed, with an error in a change of 23%, against a bar of 15% and 40% for predicting no change", "least_change_taken_as_resolved": "27%"}, "mean bond length": {"bar": "missed, with an error in a change of 2.7% among films, against a bar of 2% and 22% for predicting no change", "least_change_taken_as_resolved": "4%"}, "mean coordination number": {"bar": "missed, with an error in a change of 13% (15% among films), against a bar of 10% and 69% for predicting no change", "least_change_taken_as_resolved": "17%"}}, "failed": {"refractive index": "an error in a change of 76%, against a bar of 3.5% and 18% for predicting no change"}}, "atoms_in_the_cell": {"C": 83, "Si": 17}, "density_g_per_cm3": 2.499, "youngs_modulus_gpa": 258.148, "mean_coordination": 3.32, "mean_bond_length_angstrom": 1.633, "formation_energy_ev_per_atom": 0.6, "pressure_gpa": -2.187, "bulk_modulus_gpa": 161.157, "shear_modulus_gpa": 104.681, "hse06_gap_between_levels_at_gamma_ev": 0.564, "failures": ["It gave no response to a field. Its gap in r²SCAN is under 0.25 eV, which is too narrow for a finite field."], "structure_from_the_learned_potential": {"cubic_cell_side_angstrom": 9.932, "positions_angstrom": {"C": [[8.895, 9.788, 1.553], [0.063, 7.101, 2.659], [2.601, 4.019, 7.035], [5.588, 4.064, 1.202], [6.84, 6.47, 4.614], [0.246, 6.567, 8.181], [1.858, 9.158, 5.942], [8.298, 9.61, 2.863], [4.943, 5.944, 6.174], [3.176, 3.191, 9.218], [0.817, 8.131, 1.862], [7.776, 4.964, 0.425], [2.415, 2.569, 4.507], [7.746, 0.889, 3.539], [1.487, 7.261, 8.139], [8.88, 3.116, 8.217], [8.56, 7.198, 3.089], [3.877, 2.523, 4.75], [7.789, 6.105, 3.607], [5.182, 3.236, 7.741], [8.177, 0.197, 5.841], [7.77, 0.253, 7.144], [0.281, 8.835, 9.559], [7.513, 7.562, 7.709], [3.584, 3.453, 7.941], [5.042, 7.289, 0.55], [4.082, 9.254, 6.619], [4.66, 0.812, 2.53], [0.497, 8.881, 5.723], [5.616, 1.721, 8.195], [3.839, 7.44, 9.557], [0.358, 3.379, 8.283], [2.597, 7.988, 0.224], [0.173, 1.142, 4.603], [6.075, 5.68, 8.269], [5.601, 1.658, 9.55], [2.723, 7.128, 7.305], [1.518, 8.178, 9.224], [2.329, 0.484, 5.555], [0.07, 7.522, 5.509], [1.233, 1.98, 1.148], [4.658, 8.422, 3.722], [2.087, 3.884, 4.238], [6.105, 7.944, 7.328], [9.577, 0.069, 5.374], [5.219, 6.68, 7.467], [7.985, 4.719, 2.96], [1.591, 1.43, 4.822], [2.936, 8.426, 6.578], [8.52, 4.934, 1.583], [5.79, 4.174, 4.693], [5.466, 9.166, 7.09], [7.322, 6.307, 8.469], [6.657, 1.172, 0.497], [3.915, 7.029, 8.239], [6.052, 8.089, 0.697], [8.153, 3.359, 6.973], [2.879, 5.091, 1.614], [1.663, 4.803, 1.115], [4.556, 9.571, 3.121], [5.877, 5.612, 5.175], [8.919, 3.887, 5.928], [4.389, 3.772, 4.497], [9.102, 1.861, 3.652], [7.912, 8.401, 3.332], [5.937, 4.341, 8.654], [2.221, 7.978, 1.623], [0.36, 4.194, 5.992], [7.068, 0.466, 4.881], [4.568, 1.452, 5.398], [3.483, 5.615, 2.917], [3.32, 4.701, 4.148], [6.228, 0.629, 7.146], [1.154, 3.868, 7.143], [2.383, 1.581, 1.6], [3.714, 0.524, 5.91], [6.059, 1.336, 5.73], [9.596, 6.231, 9.412], [0.028, 8.941, 0.988], [0.815, 4.567, 4.556], [8.265, 5.817, 9.346], [6.672, 4.057, 0.068], [3.695, 1.579, 1.785]], "Si": [[3.069, 7.379, 3.258], [0.997, 6.56, 4.286], [4.406, 2.742, 0.514], [7.946, 2.559, 9.919], [0.158, 5.796, 1.263], [6.388, 3.756, 2.923], [9.019, 6.804, 6.774], [4.6, 5.582, 1.389], [9.075, 3.727, 4.095], [3.201, 5.491, 6.068], [9.452, 1.713, 1.675], [6.382, 3.132, 6.254], [1.484, 3.36, 9.798], [8.504, 9.058, 8.496], [6.41, 1.541, 2.384], [7.295, 9.387, 0.444], [6.465, 8.347, 4.455]]}}, "structure_relaxed_by_dft": {"cubic_cell_side_angstrom": 9.932, "positions_angstrom": {"C": [[8.94, 9.818, 1.599], [0.123, 7.119, 2.692], [2.616, 4.012, 7.047], [5.597, 4.046, 1.196], [6.94, 6.464, 4.759], [0.203, 6.483, 8.145], [1.859, 9.146, 5.874], [8.339, 9.625, 2.877], [4.941, 5.967, 6.169], [3.179, 3.142, 9.233], [0.825, 8.138, 1.848], [7.761, 4.973, 0.461], [2.409, 2.566, 4.471], [7.778, 0.91, 3.555], [1.439, 7.209, 8.06], [8.879, 3.094, 8.221], [8.623, 7.234, 3.178], [3.872, 2.526, 4.738], [7.822, 6.113, 3.702], [5.163, 3.244, 7.76], [8.192, 0.217, 5.852], [7.778, 0.277, 7.158], [0.236, 8.827, 9.536], [7.489, 7.57, 7.729], [3.585, 3.47, 7.959], [4.955, 7.275, 0.527], [4.079, 9.24, 6.58], [4.704, 0.804, 2.471], [0.493, 8.872, 5.663], [5.61, 1.723, 8.193], [3.798, 7.452, 9.505], [0.367, 3.35, 8.294], [2.544, 7.978, 0.151], [0.176, 1.166, 4.599], [6.046, 5.704, 8.3], [5.637, 1.652, 9.55], [2.708, 7.092, 7.247], [1.449, 8.141, 9.161], [2.334, 0.463, 5.498], [0.12, 7.493, 5.582], [1.245, 1.925, 1.164], [4.722, 8.407, 3.68], [2.074, 3.872, 4.2], [6.091, 7.958, 7.344], [9.573, 0.064, 5.349], [5.209, 6.687, 7.469], [7.957, 4.783, 3.002], [1.587, 1.419, 4.779], [2.931, 8.406, 6.533], [8.476, 5.011, 1.63], [5.781, 4.193, 4.684], [5.469, 9.171, 7.066], [7.301, 6.345, 8.539], [6.72, 1.171, 0.485], [3.886, 7.033, 8.2], [5.985, 8.085, 0.674], [8.151, 3.409, 7.011], [2.831, 5.093, 1.588], [1.598, 4.727, 1.144], [4.614, 9.58, 3.106], [5.894, 5.607, 5.223], [8.926, 3.983, 5.977], [4.379, 3.785, 4.515], [9.099, 1.889, 3.672], [7.941, 8.407, 3.362], [5.929, 4.361, 8.645], [2.225, 7.994, 1.561], [0.386, 4.198, 6.012], [7.094, 0.498, 4.889], [4.574, 1.447, 5.373], [3.464, 5.579, 2.904], [3.303, 4.701, 4.143], [6.231, 0.645, 7.136], [1.175, 3.855, 7.158], [2.403, 1.598, 1.652], [3.718, 0.501, 5.86], [6.07, 1.346, 5.722], [9.598, 6.211, 9.406], [0.02, 8.951, 0.98], [0.811, 4.565, 4.548], [8.25, 5.833, 9.377], [6.68, 4.054, 0.067], [3.705, 1.638, 1.882]], "Si": [[3.172, 7.388, 3.147], [1.057, 6.55, 4.311], [4.411, 2.731, 0.521], [7.955, 2.55, 9.898], [0.146, 5.783, 1.296], [6.381, 3.773, 2.934], [8.919, 6.696, 6.706], [4.566, 5.552, 1.357], [9.052, 3.755, 4.137], [3.213, 5.431, 6.053], [9.469, 1.753, 1.7], [6.4, 3.149, 6.263], [1.495, 3.33, 9.802], [8.477, 9.071, 8.51], [6.447, 1.537, 2.359], [7.203, 9.332, 0.425], [6.469, 8.365, 4.512]]}}, "run_times": ["melt and quenches on learned NEPs in LAMMPS, and an anneal on PET-MAD-S 1.6, 6 runs (100 atoms): 4,167 to 4,296 s each on 4 vCPUs (Intel Xeon).", "r²SCAN+rVV10 relaxation in VASP, 5 runs (100 atoms): 409 to 537 s each on 16 vCPUs (AMD EPYC, Intel Xeon).", "r²SCAN response to a field in VASP, with no result, 3 runs: 41 to 55 s each on 16 vCPUs (AMD EPYC, Intel Xeon).", "r²SCAN+rVV10 elastic constants in VASP, 5 runs (100 atoms): 377 to 1,365 s each on 16 vCPUs (AMD EPYC, Intel Xeon).", "HSE06 levels in VASP, 4 runs (100 atoms): 72 to 221 s each on 16 vCPUs (AMD EPYC).", "r²SCAN optical spectrum in VASP, 4 runs (100 atoms): 376 to 608 s each on 16 vCPUs (AMD EPYC).", "r²SCAN response to a field in VASP (100 atoms): 1,089 s on 16 vCPUs (Intel Xeon).", "r²SCAN+rVV10 force constants in VASP (100 atoms): 514 s on 16 vCPUs (Intel Xeon)."]}